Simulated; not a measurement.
{"formula": "LuAlO3", "space_group": "Pnma", "property": "orbital make-up of the electronic states", "method": {"name": "r²SCAN, with Löwdin's projections of the states", "program": "our DFT code", "known_error": "In our tests on 61 crystals, our DFT code and VASP agreed within 0.05 eV on a centre and 1 point on a share nine times in ten, but another choice of orbitals often changes a share by 10 to 60% of itself, and typically moves a centre by 0.1 eV, or by 0.3 for an early metal's d and 0.7 for a metal's p."}, "notes": ["Our DFT code projects the states on free atoms' orbitals, made orthogonal by Löwdin's method, and our own script averages over energy, so counts and shares are approximate.", "A shell's centre is the mean energy of the middle 80% of its filled states, over all its element's atoms, and its marks are the means around their 10% and 90% points. Its count includes its share of the bonds, so a formally empty shell has one too.", "What a shell has below the lowest energy that is counted, as in the 2s bands of N, O and F, is left out, so its count can be short.", "Energies are from the valence-band top, and states are counted down to −12 eV. A shell may have gaps between its marks, so its centre is a mean and needn't be a level. Weight in a distant band can pull a mark far out, and the centre too.", "The shares of the highest filled and the lowest empty state are means over any states that are degenerate with them. Those within 0.3 eV can differ, since a flatter band nearby can outweigh that state.", "The rest of the states lies in shells that aren't named, such as most elements' outer s, or in no orbital, as between the atoms. At the lowest empty state it is so large that the named shells are a poor description. Most metals' empty p shells aren't projected on, so their neighbours' counts and shares take in part of that weight.", "The d shell of Lu is wide enough to take in part of the neighbours' states, so its weight in the filled states can be too high.", "r²SCAN puts Lu's filled 4f levels too high, so their centre is too shallow, and their share of the highest filled states can be too high.", "These states are calculated without spin–orbit coupling, which would split Lu 4f.", "The remaining notes are on the crystal's structure and ground state.", "The gap in r²SCAN is typically 20 to 30% too narrow, by our tests."], "caution": "The crystal's structure or ground state is in some doubt; see the notes after the results.", "structure": {"cell": {"a": 5.33, "b": 7.307, "c": 5.094}, "sites": [["Lu", "4c", 0.0632, 0.25, 0.484], ["Al", "4a", 0, 0, 0], ["O", "4c", 0.471, 0.25, 0.5971], ["O", "8d", 0.2008, 0.5503, 0.6992]], "relaxed_in": "r²SCAN", "starting_structure": "a calculated one from the Materials Project"}, "values": {"filled_shells": {"Lu 5d": {"electrons_per_atom": 1.2, "centre_eV": -2.76, "lower_mark_eV": -5.1, "upper_mark_eV": -0.7}, "Lu 4f": {"electrons_per_atom": 14.0, "centre_eV": -1.57, "lower_mark_eV": -2.0, "upper_mark_eV": -1.0}, "Al 3p": {"electrons_per_atom": 0.7, "centre_eV": -3.79, "lower_mark_eV": -5.3, "upper_mark_eV": -1.8}, "O 2p": {"electrons_per_atom": 5.1, "centre_eV": -2.18, "lower_mark_eV": -4.8, "upper_mark_eV": -0.4}}, "shares_within_0.3_eV_of_the_valence_band_top_percent": {"O 2p": 85, "Lu 4f": 11, "Lu 5d": 2, "the rest": 2}, "shares_within_0.3_eV_of_the_conduction_band_bottom_percent": {"Lu 5d": 80, "O 2p": 6, "Al 3p": 1, "the rest": 13}, "shares_of_the_highest_filled_state_percent": {"O 2p": 96, "Lu 4f": 2, "Lu 5d": 1, "the rest": 1}, "shares_of_the_lowest_empty_state_percent": {"Lu 5d": 24, "O 2p": 3, "the rest": 73}}, "ground_state": {"method": "r²SCAN", "program": "our DFT code", "energy_above_hull_meV_per_atom": 8, "magnetic_order": "none"}, "notes_on_the_results": {"notes": ["The remaining notes are on the crystal's structure and ground state.", "Only estimates put some other structures of this formula higher, so one may still be lower. They rest partly on a stored DFT result in VASP's r²SCAN+rVV10, shifted by a fit to the scale of our DFT code's r²SCAN, and partly on structures that a learned potential relaxed, and DFT didn't."]}, "run_times": {"this_property": ["Our DFT code, r²SCAN single point with density of states (20 atoms, 100 k-points, 968-point k-mesh for the density of states): 43 s on 16 vCPUs (AMD EPYC)."]}}